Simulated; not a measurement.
{"material": "amorphous Al₅₂Hf₄₈ oxide", "family": "amorphous high-κ oxides", "design": {"base": "Al", "second": "Hf", "second_percent": 48, "third": null, "third_percent": 0, "fourth": null, "fourth_percent": 0, "nitrogen": 0}, "nominal_atomic_percent": {"Al": 18.98, "Hf": 17.52, "O": 63.5}, "method": "One cell of this glass, which learned potentials quenched from the melt and DFT then relaxed. One cell's values scatter about the glass's. Springs kept the hot anions from pairing. So fast a quench leaves more disorder than a real glass has, and the composition may really crystallise or unmix. VASP then calculated the cells in r²SCAN+rVV10 at one k-point, without spin. A cell counts as relaxed if no force is over 0.15 eV/Å. A learned potential proposes how the ions follow a strain or a field, and directions in which it slides are pinned. That can leave one cell's modulus a fifth too high. The moduli are Voigt's averages, an upper bound. Neighbours are counted within 1.32 times the cation's usual distance to its three nearest anions, and their means are over the cations. The mean bond length averages each kind of bond's median. The formation energy is from the elements' crystals and molecules, whose runs had their own cutoff and k-meshes, with no correction. The electrons' responses are plain r²SCAN's. The spectrum is of independent electrons on a finer mesh, with the empty bands raised by HSE06's shift. Tauc's line is fitted where α is 30,000 to 200,000 per cm, and no gap is given where it ends well below the cells' lowest transitions. The index is at 633 nm, from ε∞ in a finite field, with that spectrum's dispersion.", "check_against_measurements": {"summary": "Against measurements on dense films and bulk glasses of oxides and oxynitrides, this method's mean error, and its root-mean-square error in a change, were: density 1% low and 5% (45 cases); Young's modulus 18% low and 21% (29 cases); index 1% high and 3% (34 cases); dielectric constant κ 3% low and 37% (76 cases); Tauc gap 13% low and 23% (31 cases, and 1 with no value). Over amorphous materials of all sorts, they were 1% high and 2% for 50 bond lengths, and 1% high and 13% for 53 coordination numbers. No formation energy or thermal conductivity was compared.", "properties": {"density": {"bar": "met", "least_change_taken_as_resolved": "12%"}, "Young's modulus": {"bar": "missed, with an error in a change of 21% (23% among films), against a bar of 11% and 64% for predicting no change", "least_change_taken_as_resolved": "26%"}, "refractive index": {"bar": "missed, with an error in a change of 4.1% among films, against a bar of 3.5% and 19% for predicting no change", "least_change_taken_as_resolved": "7%"}, "dielectric constant κ": {"bar": "missed, with an error in a change of 37% (45% among films), against a bar of 15% and 90% for predicting no change", "least_change_taken_as_resolved": "57%"}, "Tauc gap": {"bar": "missed, with an error in a change of 23%, against a bar of 9% and 39% for predicting no change", "least_change_taken_as_resolved": "26%"}, "mean bond length": {"bar": "missed, with an error in a change of 2.7% among films, against a bar of 2% and 22% for predicting no change", "least_change_taken_as_resolved": "4%"}, "mean coordination number": {"bar": "missed, with an error in a change of 13% (15% among films), against a bar of 10% and 69% for predicting no change", "least_change_taken_as_resolved": "17%"}}}, "atoms_in_the_cell": {"Al": 18, "Hf": 17, "O": 61}, "density_g_per_cm3": 6.914, "youngs_modulus_gpa": 150.852, "mean_coordination": 5.543, "mean_bond_length_angstrom": 1.982, "formation_energy_ev_per_atom": -3.487, "bulk_modulus_gpa": 149.605, "shear_modulus_gpa": 56.629, "failures": [], "structure_from_the_learned_potential": {"cubic_cell_side_angstrom": 10.275, "positions_angstrom": {"Al": [[5.252, 9.373, 4.69], [1.011, 0.976, 4.267], [5.019, 2.333, 6.772], [0.849, 10.091, 9.576], [2.379, 3.559, 2.773], [4.816, 3.116, 9.855], [5.006, 8.568, 1.852], [1.136, 6.214, 2.29], [9.165, 1.79, 9.054], [3.796, 0.304, 0.036], [0.532, 3.952, 4.659], [6.482, 1.144, 3.045], [3.513, 0.624, 3.067], [4.088, 10.12, 7.408], [8.971, 6.269, 0.136], [8.367, 9.374, 4.415], [1.203, 1.671, 1.158], [7.164, 10.006, 7.616]], "Hf": [[1.58, 4.386, 9.737], [1.459, 2.401, 7.262], [2.858, 7.84, 4.882], [2.507, 7.664, 9.651], [6.316, 7.355, 9.418], [4.322, 5.623, 1.167], [0.037, 9.343, 6.711], [5.488, 4.296, 4.422], [0.433, 8.98, 2.488], [7.648, 9.866, 0.756], [0.273, 6.203, 7.26], [7.463, 6.924, 6.066], [7.415, 4.199, 7.939], [4.002, 5.219, 7.34], [7.882, 6.888, 2.707], [8.434, 2.109, 5.518], [7.468, 3.456, 1.343]], "O": [[5.814, 4.195, 0.625], [8.443, 10.175, 6.401], [2.385, 10.112, 4.181], [1.714, 7.594, 3.201], [0.394, 0.664, 8.032], [0.243, 1.515, 5.778], [8.356, 5.233, 1.589], [2.736, 3.732, 8.126], [1.105, 3.441, 1.265], [4.577, 6.281, 9.206], [5.698, 0.643, 7.165], [3.636, 6.221, 5.674], [1.266, 8.875, 0.643], [5.398, 3.464, 8.204], [3.946, 4.632, 2.945], [8.663, 5.324, 6.76], [9.178, 3.47, 4.339], [1.281, 4.947, 3.422], [4.186, 3.669, 5.861], [8.652, 9.013, 2.534], [6.753, 5.838, 4.218], [7.576, 5.749, 9.282], [8.144, 7.859, 0.212], [7.788, 0.793, 4.167], [3.806, 7.58, 0.95], [4.443, 8.246, 3.599], [3.84, 9.944, 1.652], [1.01, 8.62, 8.497], [6.645, 8.276, 7.692], [6.301, 3.002, 3.122], [9.927, 6.963, 1.77], [6.064, 5.619, 6.907], [2.219, 6.159, 8.255], [4.986, 0.787, 4.08], [7.519, 1.454, 1.571], [3.641, 9.331, 8.939], [2.16, 0.969, 10.078], [0.572, 0.76, 2.549], [7.927, 0.32, 9.082], [8.748, 7.38, 4.462], [9.934, 0.861, 0.213], [4.995, 1.458, 10.008], [1.719, 2.677, 4.234], [5.896, 9.075, 0.087], [4.097, 9.045, 6.044], [9.148, 7.739, 7.124], [8.525, 2.512, 7.482], [6.793, 8.698, 5.054], [1.214, 7.668, 6.08], [10.25, 5.764, 9.304], [10.196, 9.603, 4.57], [6.316, 9.694, 2.42], [8.1, 3.149, 9.764], [6.569, 3.004, 5.861], [0.849, 4.378, 6.344], [0.408, 2.972, 8.9], [2.942, 1.995, 2.161], [3.46, 4.021, 0.208], [2.065, 5.978, 0.806], [3.295, 1.389, 7.066], [6.03, 6.871, 1.692]]}}, "structure_relaxed_by_dft": {"cubic_cell_side_angstrom": 10.259, "positions_angstrom": {"Al": [[5.249, 9.353, 4.671], [1.01, 0.978, 4.262], [5.008, 2.322, 6.766], [0.852, 10.063, 9.557], [2.382, 3.561, 2.772], [4.807, 3.112, 9.848], [5.003, 8.559, 1.835], [1.13, 6.207, 2.281], [9.135, 1.801, 9.056], [3.803, 0.289, 0.025], [0.528, 3.949, 4.656], [6.475, 1.15, 3.04], [3.506, 0.629, 3.061], [4.086, 10.093, 7.389], [8.949, 6.272, 0.138], [8.362, 9.365, 4.42], [1.216, 1.663, 1.159], [7.156, 9.984, 7.598]], "Hf": [[1.571, 4.363, 9.725], [1.454, 2.392, 7.25], [2.87, 7.801, 4.866], [2.489, 7.635, 9.64], [6.293, 7.348, 9.424], [4.318, 5.613, 1.16], [0.043, 9.317, 6.697], [5.466, 4.313, 4.445], [0.438, 8.968, 2.496], [7.646, 9.865, 0.753], [0.273, 6.205, 7.262], [7.447, 6.909, 6.06], [7.405, 4.189, 7.936], [3.988, 5.195, 7.338], [7.869, 6.898, 2.713], [8.415, 2.114, 5.506], [7.46, 3.462, 1.373]], "O": [[5.809, 4.187, 0.632], [8.433, 10.158, 6.379], [2.382, 10.094, 4.174], [1.719, 7.576, 3.197], [0.432, 0.642, 7.999], [0.226, 1.545, 5.757], [8.331, 5.247, 1.591], [2.733, 3.704, 8.129], [1.086, 3.432, 1.265], [4.567, 6.245, 9.195], [5.692, 0.639, 7.144], [3.656, 6.18, 5.637], [1.282, 8.869, 0.649], [5.38, 3.466, 8.194], [3.937, 4.635, 2.95], [8.647, 5.316, 6.762], [9.153, 3.48, 4.316], [1.269, 4.937, 3.407], [4.167, 3.646, 5.86], [8.645, 9.009, 2.532], [6.736, 5.853, 4.209], [7.558, 5.75, 9.275], [8.133, 7.867, 0.202], [7.784, 0.796, 4.156], [3.803, 7.573, 0.938], [4.445, 8.225, 3.579], [3.84, 9.938, 1.649], [0.973, 8.566, 8.5], [6.631, 8.261, 7.683], [6.28, 3.009, 3.13], [9.913, 6.967, 1.763], [6.048, 5.596, 6.877], [2.214, 6.134, 8.232], [4.979, 0.782, 4.074], [7.517, 1.46, 1.574], [3.617, 9.307, 8.915], [2.163, 0.96, 10.062], [0.571, 0.764, 2.544], [7.912, 0.328, 9.06], [8.759, 7.379, 4.466], [9.915, 0.844, 0.205], [4.996, 1.45, 9.976], [1.719, 2.678, 4.231], [5.878, 9.083, 0.082], [4.096, 9.017, 6.027], [9.13, 7.729, 7.118], [8.513, 2.504, 7.476], [6.787, 8.677, 5.036], [1.235, 7.671, 6.078], [10.236, 5.755, 9.303], [10.191, 9.598, 4.564], [6.315, 9.679, 2.417], [8.079, 3.153, 9.764], [6.557, 3.01, 5.859], [0.853, 4.386, 6.338], [0.395, 2.955, 8.887], [2.938, 1.999, 2.155], [3.447, 4.002, 0.225], [2.061, 5.965, 0.804], [3.288, 1.373, 7.047], [6.028, 6.871, 1.656]]}}, "run_times": ["melt and quench on the learned potential PET-MAD-S 1.6, 6 runs (96 to 104 atoms): 3,528 to 4,464 s each on 4 vCPUs (Intel Xeon).", "r²SCAN+rVV10 relaxation in VASP, 6 runs (96 to 104 atoms): 186 to 567 s each on 16 vCPUs (AMD EPYC, Intel Xeon).", "r²SCAN response to a field in VASP, 4 runs (96 to 104 atoms): 713 to 1,488 s each on 16 vCPUs (AMD EPYC, Intel Xeon).", "r²SCAN+rVV10 force constants in VASP, 4 runs (96 to 104 atoms): 436 to 509 s each on 16 vCPUs (Intel Xeon).", "r²SCAN+rVV10 elastic constants in VASP, 6 runs (96 to 104 atoms): 634 to 1,159 s each on 16 vCPUs (AMD EPYC, Intel Xeon).", "HSE06 levels in VASP, 4 runs (96 to 104 atoms): 112 to 188 s each on 16 vCPUs (AMD EPYC, Intel Xeon).", "r²SCAN optical spectrum in VASP, 4 runs (96 to 104 atoms): 431 to 825 s each on 16 vCPUs (AMD EPYC, Intel Xeon)."]}